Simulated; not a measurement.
{"formula": "AgZn2GaSe4", "space_group": "I-42m", "property": "barrier to an ion's migration", "of": {"ion": "Ag", "charge": 1, "mechanism": "interstitial", "path": "the easiest"}, "method": {"name": "HSE06 in a supercell, on paths from nudged elastic bands in the learned potential PET-MAD", "program": "The DFT code, with UPET 0.3.1 and ASE 3.30 for the paths", "known_error": "In our tests on 21 barriers of charged defects in insulators, nearly all of them vacancies, HSE06 missed the measured one by 0.16 eV on average and was too low in 17, where r²SCAN missed by 0.13 eV."}, "notes": ["The barrier is the least energy, above the lowest form of one isolated interstitial, at which the hops that were found join into an endless path. The energy to make the interstitial, its binding to other defects, and zero-point motion are left out.", "The supercell has 64 atoms and repeats every 11.6 Å, with the crystal's lattice held. The interstitial is made by adding Ag⁺, against a uniform background charge, so no polaron goes with it. The lattice is r²SCAN's, and HSE06's own could give another barrier. The potential has no notion of charge, so its own energies may be those of another charge.", "The potential's own figures, the hops' lengths and the size corrections come from structures that the learned potential PET-MAD relaxed and DFT didn't. The potential was trained on r²SCAN, and has no notion of charge.", "Each energy has its own size correction, for the strain between the defect and its periodic copies, which the potential finds in a cell of 320 atoms.", "HSE06 samples the supercell's whole zone with one special k-point.", "The limiting hop is that of DFT's path, and needn't be the one that sets the potential's own barrier.", "The search follows a limited number of forms and hops, and can miss a lower path.", "Fixed settings of the search for hops, unless a run says otherwise: BFGS relaxes the defect's forms to 0.015 eV/Å or for 150 steps, whichever comes first. Each hop is first relaxed halfway along, in up to 5 of the roomiest ways past the atoms in between. Only hops that may bear on a barrier, and a few more, get a band, by one of those ways. Another way gets one only if its middle lies below that band's top, so a lower way can be missed. A band starts with 5 to 9 images between its ends, and has springs of 1 eV/Å² and the improved tangent. FIRE moves it to 0.3 eV/Å or for 25 steps, and then, with its top image climbing and looser limits for the others, to 0.04 eV/Å or for 80 steps. A band that passes a resting place is split there. A top image that hasn't settled is then moved on its own, by BFGS. A hop is given up if its ends relax to other places, if over 0.12 eV/Å is left on its top image, or if an atom jumps over 2.2 Å between images. In a larger cell BFGS relaxes each form and saddle to 0.01 eV/Å or for 110 steps, with a saddle kept from moving along its unstable mode, or along its band if none is found. It counts as lost there if its fastest atom's distance to one of its 4 nearest neighbours changes by over 0.3 Å. Any band still running 120 minutes into the search is stopped, and so is any relaxation at 180 minutes.", "Fixed settings of the denser bands in PET-MAD: up to 12 hops that still have no saddle, and may decide the easiest path or the barrier that was asked for, get such bands from two starts, and keep the lower. Those have 7 to 35 images between their ends, whatever number the run has set, and springs of 5 eV/Å². FIRE moves them whole for up to 250 steps, and only then do their top images climb, by BFGS. They are given up 220 minutes into the search, and in this potential the search's other two limits on time are 180 minutes longer than usual.", "Fixed settings of DFT's correction of a hop: it takes up to 10 quasi-Newton steps, which start from the potential's force constants and move no atom over 0.2 Å. They end once the next is predicted to change the energy by under 0.02 eV, or 0.06 after the last that is allowed, and that change is added. A saddle whose first forces reach 0.15 eV/Å (rms) is also tested by a step off it, if any step is left. HSE06 takes its own such steps after the semilocal functional's, from that one's geometry and force constants wherever it has settled the cell.", "The remaining notes are on the crystal's structure and ground state.", "r²SCAN puts Cu's and Ag's filled d levels too high, so such a compound's gap is typically 0.6 to 1.1 eV too narrow, and can close."], "caution": "The crystal's structure or ground state is in some doubt; see the notes after the results.", "structure": {"cell": {"a": 5.823, "c": 11.212}, "sites": [["Ag", "2a", 0, 0, 0], ["Zn", "4d", 0, 0.5, 0.25], ["Ga", "2b", 0, 0, 0.5], ["Se", "8i", 0.2346, 0.2346, 0.3707]], "relaxed_in": "r²SCAN", "starting_structure": "a calculated one from the Materials Project"}, "values": {"barrier_eV": 0.21, "path_crosses_the_crystal": "in the ab plane", "hops_calculated_in_DFT": [{"between": "form B and form A", "atoms_move_by_Å": [2.9, 2.34], "saddle_above_the_lowest_form_eV": 0.21}, {"between": "form B and form A", "length_Å": 2.52, "saddle_above_the_lowest_form_eV": 0.21}, {"between": "form A and form C", "atoms_move_by_Å": [2.42, 1.4], "saddle_above_the_lowest_form_eV": 0.24}], "energy_above_the_lowest_form_eV": {"form B": 0.0, "form A": 0.01, "form D": 0.07, "form C": 0.1}, "neighbours_of_the_ion_that_moves_farthest": {"at_the_limiting_saddle": "2 Se at 2.44 to 2.49 Å and 2 Zn at 3.08 to 3.19 Å", "nearest_other_atom_there": "Ag at 2.71 Å", "nearest_Se_there_had_they_not_moved": "2.07 to 2.19 Å", "nearest_Se_when_it_is_on_its_lattice_site": "4 at 2.62 Å"}, "size_correction_in_the_barrier_eV": 0.0, "by_the_learned_potential_alone": {"barrier_eV": 0.19, "energies_along_the_limiting_hop_without_size_correction_eV": [0.05, 0.13, 0.18, 0.21, 0.2, 0.1, 0.0], "limiting_hop_bows_by_Å": 0.0}}, "ground_state": {"method": "r²SCAN", "program": "dft", "energy_above_hull_meV_per_atom": 9, "magnetic_order": "none"}, "notes_on_the_results": {"notes": ["As the potential relaxes it, without DFT, the interstitial can rest in several forms. Form A is at (0.00, 0.50, 0.50), with 4 Se at 2.66 Å, 2 Zn at 2.89 Å, 2 Ga at 3.04 Å and 2 Ag at 2.85 Å. Form B, which is 0.04 eV higher, is at (0.22, 0.22, 0.13), with 2 Zn at 2.66 Å, 6 Se at 2.79 to 3.02 Å, 1 Ga at 2.82 Å and 1 Ag at 2.66 Å. Form C, which is 0.12 eV higher, is a pair of Ag atoms 2.71 Å apart, in place of one on a site of Ag. Form D, which is 0.14 eV higher, is at (0.50, 0.50, 0.27), with 4 Se at 2.60 to 2.66 Å, 4 Zn at 2.97 to 3.01 Å, 1 Ga at 3.18 Å and 1 Ag at 2.72 Å.", "The potential's figures are counted from its own lowest form, which it puts 0.04 eV below the one that is lowest in HSE06.", "For the lowest interstitial and 2 of the other forms, DFT's energy is that of a structure which the potential relaxed and DFT didn't, since DFT's forces on it were already small.", "For comparison, r²SCAN by the DFT code puts the limiting saddle 0.20 eV above the same form of the interstitial, with the same correction for the cell's size, where HSE06 has 0.21. r²SCAN's forces were already small for the interstitial and the saddle, which it left as the potential had relaxed them.", "On the interstitial as the potential had relaxed it, HSE06 found forces of 0.06 eV/Å (rms), for which the change from relaxing, under 0.02 eV, was only estimated. On the saddle as the potential had relaxed it, HSE06 found forces of 0.06 eV/Å (rms), and took 1 step, which moved atoms by up to 0.08 Å.", "Of 18 candidate hops, the potential has a finished band for 11. The search dropped 4 of the 18 beforehand, for lying over about 5 eV halfway or for sliding to another resting place. With no correction for the cell's size, it has the limiting hop's top at 0.21 eV. The lowest hops that this calculation left to the potential are one from form B to form B, in which 2 atoms move together, by 2.34 and 2.34 Å, with its top at 0.16 eV; one from form B to form D, in which 2 atoms move together, by 2.55 and 2.34 Å, at 0.17 eV; one from form B to form D, of 2.17 Å, at 0.18 eV. Those with no finished band include one from form B to form C, of 1.40 Å, whose roughly relaxed middle lies at 0.08 eV (though its saddle is probably over 0.11).", "HSE06's barrier was sought only for the easiest path. In the semilocal functional, the easiest path takes 0.20 eV, and joining hops into one network in all three directions takes 0.45 eV, by a calculation that rests partly on structures which only the potential relaxed.", "In the supercell the potential has 0.19 eV for the saddle that limits its own easiest path, and on the same structures, with no atom moved, a second potential, PET-OMat, has 0.20 eV.", "The remaining notes are on the crystal's structure and ground state.", "Learned potentials relaxed some other structures of this formula and put them higher, and DFT didn't calculate them, so one may still be lower."]}, "run_times": {"this_property": ["HSE06 single point, 12 runs: from 11 s (8 atoms, 32 k-points) to 1.9 min (65 atoms, 1 k-point, charged cell) on 16 vCPUs (AMD EPYC), summing to 18 min.", "r²SCAN single point (8 atoms, 32 k-points): 8 s on 4 vCPUs (AMD EPYC).", "The learned potential PET-MAD, relaxations and nudged elastic bands for an interstitial's hops, then single points of the smaller cell in PET-OMat (65 atoms, at least 11 paths, minima and saddles relaxed again with 321 atoms): 8.6 min on 16 vCPUs (AMD EPYC).", "The learned potential PET-MAD, finite-difference Hessian to precondition DFT's steps, 7 runs (65 atoms): 35 to 53 s each on 4 vCPUs (Intel Xeon), summing to 4.7 min.", "r²SCAN single point, 7 runs (65 atoms, 1 k-point, charged cell): 33 to 45 s each on 4 vCPUs (AMD EPYC), summing to 4.7 min.", "Together these used 7.6 vCPU-hours."]}}